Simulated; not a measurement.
{"formula": "BaAs2O6", "space_group": "P-31m", "property": "band gap under pressure", "method": {"name": "r²SCAN, from cells of slightly less and more volume with the shape and atoms relaxed, at 0 K", "program": "dft", "known_error": "In our tests of r²SCAN on nine mostly stiff crystals without moments, the gap's dE/d ln V was on average 1.0 eV from the measured one and its dE/dP 7 meV per GPa, though a soft crystal's error per GPa can be many times that."}, "notes": ["The remaining notes are on the crystal's structure and ground state.", "The gap in r²SCAN is typically 20 to 30% too narrow, by our tests."], "structure": {"cell": {"a": 4.898, "c": 5.867}, "sites": [["Ba", "1a", 0, 0, 0], ["As", "2d", "1/3", "2/3", 0.5], ["O", "6k", 0.3873, 0, 0.3221]], "relaxed_in": "r²SCAN", "starting_structure": "a calculated one from the Open Quantum Materials Database"}, "values": {"gap_slope_with_pressure_meV_per_GPa": 64.2, "gap_slope_with_log_volume_eV": -7.36, "least_direct_gap_slope_with_log_volume_eV": -8.31, "hydrostatic_bulk_modulus_GPa": 115}, "ground_state": {"method": "r²SCAN", "program": "dft", "energy_above_hull_meV_per_atom": 0, "band_gap_eV": 4.31, "magnetic_order": "none"}, "notes_on_the_results": {"notes": ["With 2% less and more volume (steps of 0.02 in ln V), and the shape and atoms relaxed, the pressure changes by +2.40 and −2.19 GPa, which is a bulk modulus of 115 GPa. Each 1% of volume changes a by 0.24% and c by 0.53%.", "The r²SCAN gap changes by +147 meV when squeezed and by −148 meV when stretched, so dE/d ln V is −7.36 eV and dE/dP is 64.2 meV per GPa.", "The least direct gap changes by +167 meV when squeezed and by −165 meV when stretched, so its dE/d ln V is −8.31 eV and its dE/dP is 72.4 meV per GPa."]}, "run_times": {"this_property": ["r²SCAN relaxation in a fixed cell, 5 runs (9 atoms, 448 k-points): from 4 s (2 steps) to 9 s (4 steps) on 16 vCPUs (Intel Xeon), summing to 34 s.", "r²SCAN single point with band energies, 3 runs (9 atoms, 81 k-points, bands at 41 k-points): 13 s each on 4 vCPUs (Intel Xeon), summing to 39 s.", "Together these used 12 vCPU-minutes."]}}